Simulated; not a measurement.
{"material": "amorphous SiO₂/largely crystalline HfO₂ with an oxide layer of 75% Li and 25% Dy", "family": "dipole layers between amorphous silica and largely crystalline hafnia", "design": {"dopant": "Li", "codopant": "Dy", "share": 25}, "added_cations_1e14_per_cm2": {"Dy": 1.81, "Li": 5.44}, "method": "Learned potentials made this structure. NEP89 quenched the two films, and PET-MAD relaxed them, and then, with every mass set to 25 u, melted the middle of the stack at 5000 K, held it at 3200 K for 4.5 ps, cooled it to 1400 K in 9 ps and then to 100 K, and relaxed it. r²SCAN in our DFT code at 500 eV (PAW, Γ point, dipole correction) then relaxed it for up to 12 steps, towards 0.12 eV/Å. Atoms tagged 0 stayed where the potentials put them, and those tagged 2 moved as one body. The undoped stacks' and crystalline oxides' values were calculated beforehand in our DFT code, with the same PAW files. A threshold shift is the vacuum step of a blank, which is the same stack with a layer of HfO₂, less this stack's. The learned potential is poor for open 4f shells, so it melted Y in place of Dy, and only the DFT relaxation tells the two apart. There Dy is trivalent, with its 4f electrons held in the core, so their levels are left out of the gap.", "check_against_measurements": "This method missed its check: for six elements, differences between mean shifts were 0.32 V off, where 0.25 was allowed and predicting no change gives 0.44. That supports a large change's direction, and not its size. The other quantities are unchecked. Measured with Dy alone, in other stacks: about −0.25 V from a 1 nm cap, of which an unknown share reached the interface (Van Elshocht et al., Journal of Vacuum Science and Technology B 27, 209, 2009). No measured shift was compared for Li.", "limits": "There is no silicon channel, gate metal or fixed charge, and the layer was put at the interface by hand. The potentials have no explicit long-range electrostatics. PET-MAD's energies favour large dipoles more than r²SCAN's do, so it probably exaggerates differences between layers. The slab's free faces can set its gap. The melt's height is fixed by an assumed volume for each oxide, which the added thickness mostly repeats.", "note": "This is one small glass. Its step scatters from glass to glass by 0.6 to 1.2 V, depending on the layer, so only the mean of many is a prediction. A state's shares are as our DFT code divides it among the atoms, and another division would give other shares.", "caution": "Some of these results are doubtful; see the notes after them.", "zero_of_the_shifts": "The blank only adds HfO₂ to HfO₂, which should shift nothing, yet its vacuum step lies 0.26 ± 0.05 V from that of the stack with no layer, for an unknown cause. So the zero of these shifts is unsure by about that much, and those from the blank were mostly more negative than the measured ones.", "threshold_shift_of_all_cells_V": {"mean": -0.707, "standard_error": 0.075, "cells": 128, "mean_from_the_stack_with_no_layer": -0.443}, "r2SCAN": {"vacuum_step_hafnia_less_silica_eV": -1.431, "slab_gap_eV": 3.547, "highest_filled_state_shares": {"O": 0.93, "Si": 0.04, "Hf": 0.0, "Li": 0.03, "Dy": 0.0}, "lowest_empty_state_shares": {"O": 0.4, "Si": 0.0, "Hf": 0.59, "Li": 0.0, "Dy": 0.01}, "threshold_shift_V": 0.405, "largest_force_left_eV_per_angstrom": 0.099, "dopants": {"Dy": {"effective_coordination_number": 5.45, "oxygen_bond_angstrom": 2.278, "share_of_its_oxygens_on_Si": 0.58, "share_of_its_oxygens_on_Hf": 0.67}, "Li": {"effective_coordination_number": 2.74, "oxygen_bond_angstrom": 1.897, "share_of_its_oxygens_on_Si": 0.6, "share_of_its_oxygens_on_Hf": 0.6}}, "Si_O_Si_bridges": 39, "oxygens_on_one_Si": 18, "O_O_bonds": 0}, "structure_from_the_learned_potentials": {"cell_angstrom": [10.5, 10.5, 28.0], "elements": "O Si O Si O O O O O O Si O Si O O O O Si O Si O O O Si O O Si O O O O Si Si Si O O Si O Si O O O O O O O Si Si Si O Si O Si Si O Si O O O O Si O Si Si O O O O O O Si O O Hf O O O O O O O Hf O O Hf O O Hf Hf Hf Hf O O O O O Hf O O O O O Hf O Hf Hf Hf O Hf O Hf Hf O O O Hf O Hf Hf O O O O Hf O O O O O O Hf O O Hf O O Hf O O Hf Hf O O O O Li O Li Li Dy O Li Li Li O Dy O O", "tags": "10001100010110110101101110011001111100011100111000100111100001000000010011211212221112221112221121211221212112211211211221221222211222112112221111111111111111", "positions_angstrom": [[1.247, 2.806, 10.552], [8.499, 0.38, 6.488], [6.005, 5.307, 8.08], [9.253, 5.872, 7.023], [8.303, 2.636, 11.8], [7.076, 3.632, 9.797], [2.183, 1.842, 8.269], [8.112, 10.235, 7.931], [0.698, 2.908, 6.348], [6.955, 1.01, 9.843], [9.8, 2.844, 7.196], [9.912, 6.046, 11.559], [0.972, 1.656, 9.395], [5.594, 0.103, 7.462], [5.433, 2.91, 15.626], [9.806, 0.771, 13.747], [1.512, 9.627, 7.937], [4.664, 8.818, 10.526], [10.091, 1.973, 8.532], [1.907, 2.678, 12.008], [4.519, 4.139, 9.985], [7.318, 10.379, 5.476], [10.016, 8.705, 12.546], [4.719, 3.85, 11.576], [5.099, 7.496, 11.395], [7.854, 5.862, 6.191], [1.434, 7.113, 6.174], [1.401, 7.06, 13.099], [5.938, 9.158, 9.505], [1.994, 0.681, 5.908], [9.397, 4.352, 7.562], [2.436, 6.702, 14.317], [10.316, 7.074, 12.742], [5.845, 1.362, 15.382], [2.268, 1.213, 12.566], [3.141, 8.453, 9.816], [5.011, 2.874, 6.273], [5.503, 6.865, 5.973], [4.252, 7.87, 5.981], [6.587, 7.089, 13.624], [4.261, 10.041, 11.438], [0.832, 0.265, 10.131], [9.069, 6.907, 8.286], [4.816, 9.271, 5.265], [3.234, 3.615, 12.141], [5.478, 5.062, 12.328], [7.11, 2.337, 10.793], [2.5, 8.381, 8.329], [2.096, 2.129, 6.664], [8.59, 2.023, 6.466], [5.279, 6.652, 12.776], [5.71, 4.23, 5.692], [5.738, 3.947, 8.956], [1.567, 3.639, 14.575], [1.97, 5.166, 14.699], [10.26, 9.735, 13.818], [7.367, 1.178, 14.913], [1.685, 7.072, 7.793], [0.053, 6.23, 6.055], [9.991, 10.393, 6.182], [1.025, 9.971, 6.407], [5.658, 2.483, 11.67], [6.66, 10.376, 8.644], [6.28, 5.552, 6.479], [3.852, 8.416, 7.448], [5.303, 1.534, 5.391], [3.381, 3.003, 6.239], [5.571, 2.79, 7.818], [1.128, 8.597, 5.579], [1.323, 9.811, 14.318], [5.718, 0.02, 5.838], [2.946, 6.941, 5.488], [4.792, 0.63, 14.326], [9.183, 1.768, 15.387], [6.376, 9.206, 20.915], [8.58, 3.744, 14.979], [2.332, 7.648, 15.589], [6.374, 3.959, 20.917], [8.48, 6.51, 16.619], [8.127, 3.633, 22.728], [8.126, 8.884, 22.728], [4.624, 5.073, 21.21], [9.376, 6.425, 13.931], [3.001, 5.243, 17.088], [2.816, 0.71, 14.545], [9.875, 9.207, 20.912], [1.133, 1.191, 22.675], [8.125, 10.322, 21.202], [1.391, 3.988, 17.588], [2.716, 1.025, 18.506], [7.95, 7.587, 15.048], [9.878, 1.232, 20.721], [4.627, 1.191, 22.674], [2.873, 3.96, 20.917], [8.384, 7.892, 18.766], [0.949, 2.387, 18.661], [4.627, 10.321, 21.203], [1.068, 10.366, 18.963], [1.124, 3.631, 22.735], [10.139, 0.444, 16.666], [8.69, 2.448, 17.402], [6.376, 6.483, 20.725], [2.875, 7.737, 22.307], [1.108, 7.568, 18.158], [2.875, 2.484, 22.302], [4.717, 4.029, 17.15], [9.876, 2.486, 22.303], [3.222, 2.753, 17.688], [9.87, 1.112, 18.529], [1.121, 8.884, 22.729], [1.125, 5.071, 21.21], [9.856, 6.572, 18.608], [2.669, 0.172, 16.583], [2.878, 1.237, 20.715], [0.823, 3.425, 13.086], [3.072, 6.607, 18.589], [4.621, 3.631, 22.731], [6.694, 7.14, 18.015], [6.323, 1.086, 18.576], [9.879, 3.956, 20.916], [8.118, 1.194, 22.672], [1.282, 5.245, 19.158], [1.132, 6.443, 22.679], [1.124, 10.323, 21.202], [6.616, 8.283, 16.388], [2.88, 6.487, 20.723], [2.874, 9.211, 20.92], [9.875, 6.483, 20.725], [8.127, 6.443, 22.68], [8.088, 5.199, 18.979], [8.2, 4.417, 16.927], [6.374, 1.233, 20.716], [4.627, 8.88, 22.728], [6.376, 7.735, 22.307], [0.582, 3.101, 15.739], [4.667, 7.741, 18.21], [9.876, 7.739, 22.304], [4.569, 5.144, 19.089], [4.543, 0.231, 19.075], [6.374, 2.486, 22.3], [8.127, 5.073, 21.208], [4.626, 6.44, 22.684], [6.091, 2.981, 18.264], [6.297, 5.343, 16.964], [2.82, 2.654, 14.73], [10.139, 9.676, 9.184], [3.941, 6.698, 13.696], [2.342, 10.241, 11.197], [6.369, 4.495, 19.189], [1.028, 9.11, 16.573], [5.72, 0.506, 16.764], [4.97, 9.172, 16.837], [9.332, 6.182, 9.833], [5.052, 0.787, 12.403], [10.12, 4.918, 17.339], [9.12, 4.319, 12.876], [8.089, 0.244, 19.053], [9.481, 8.935, 15.045]]}, "structure_after_r2SCAN": {"cell_angstrom": [10.5, 10.5, 28.0], "elements": "O Si O Si O O O O O O Si O Si O O O O Si O Si O O O Si O O Si O O O O Si Si Si O O Si O Si O O O O O O O Si Si Si O Si O Si Si O Si O O O O Si O Si Si O O O O O O Si O O Hf O O O O O O O Hf O O Hf O O Hf Hf Hf Hf O O O O O Hf O O O O O Hf O Hf Hf Hf O Hf O Hf Hf O O O Hf O Hf Hf O O O O Hf O O O O O O Hf O O Hf O O Hf O O Hf Hf O O O O Li O Li Li Dy O Li Li Li O Dy O O", "tags": "10001100010110110101101110011001111100011100111000100111100001000000010011211212221112221112221121211221212112211211211221221222211222112112221111111111111111", "positions_angstrom": [[1.224, 2.748, 10.53], [8.499, 0.38, 6.488], [6.005, 5.307, 8.08], [9.253, 5.872, 7.023], [8.278, 2.515, 11.778], [7.058, 3.623, 9.824], [2.183, 1.842, 8.269], [8.112, 10.235, 7.931], [0.698, 2.908, 6.348], [6.921, 0.998, 9.825], [9.8, 2.844, 7.196], [9.758, 5.867, 11.526], [0.962, 1.61, 9.37], [5.594, 0.103, 7.462], [5.28, 2.643, 15.59], [9.63, 0.586, 13.678], [1.512, 9.627, 7.937], [4.67, 8.792, 10.495], [10.091, 1.973, 8.532], [1.853, 2.549, 11.985], [4.494, 4.097, 9.968], [7.318, 10.379, 5.476], [9.799, 8.539, 12.483], [4.654, 3.779, 11.557], [5.071, 7.447, 11.341], [7.854, 5.862, 6.191], [1.434, 7.113, 6.174], [1.183, 6.922, 13.085], [5.95, 9.133, 9.484], [1.994, 0.681, 5.908], [9.397, 4.352, 7.562], [2.28, 6.569, 14.241], [10.107, 6.918, 12.701], [5.659, 1.089, 15.338], [2.165, 1.071, 12.533], [3.132, 8.437, 9.811], [5.011, 2.874, 6.273], [5.503, 6.865, 5.973], [4.252, 7.87, 5.981], [6.403, 7.036, 13.633], [4.264, 10.02, 11.394], [0.804, 0.217, 10.097], [9.069, 6.907, 8.286], [4.816, 9.271, 5.265], [3.193, 3.462, 12.136], [5.359, 5.009, 12.324], [7.069, 2.299, 10.786], [2.5, 8.381, 8.329], [2.096, 2.129, 6.664], [8.59, 2.023, 6.466], [5.142, 6.6, 12.725], [5.71, 4.23, 5.692], [5.738, 3.947, 8.956], [1.466, 3.482, 14.545], [1.926, 4.996, 14.566], [10.084, 9.55, 13.756], [7.174, 0.889, 14.844], [1.685, 7.072, 7.793], [0.053, 6.23, 6.055], [9.991, 10.393, 6.182], [1.025, 9.971, 6.407], [5.627, 2.44, 11.659], [6.66, 10.376, 8.644], [6.28, 5.552, 6.479], [3.852, 8.416, 7.448], [5.303, 1.534, 5.391], [3.381, 3.003, 6.239], [5.571, 2.79, 7.818], [1.128, 8.597, 5.579], [1.147, 9.615, 14.241], [5.718, 0.02, 5.838], [2.946, 6.941, 5.488], [4.602, 0.395, 14.269], [8.966, 1.546, 15.312], [6.087, 8.926, 20.842], [8.382, 3.514, 14.917], [2.181, 7.456, 15.558], [6.084, 3.679, 20.843], [8.253, 6.233, 16.555], [7.837, 3.353, 22.654], [7.837, 8.604, 22.655], [4.335, 4.793, 21.137], [9.167, 6.265, 13.888], [2.712, 4.958, 17.017], [2.637, 0.506, 14.501], [9.586, 8.927, 20.838], [0.843, 0.91, 22.602], [7.835, 10.042, 21.128], [1.12, 3.708, 17.563], [2.441, 0.755, 18.453], [7.757, 7.421, 15.059], [9.589, 0.952, 20.647], [4.337, 0.91, 22.601], [2.583, 3.68, 20.844], [8.104, 7.614, 18.712], [0.674, 2.107, 18.623], [4.337, 10.04, 21.129], [0.789, 10.082, 18.874], [0.834, 3.35, 22.662], [9.946, 0.248, 16.581], [8.427, 2.19, 17.327], [6.086, 6.203, 20.652], [2.585, 7.456, 22.233], [0.828, 7.297, 18.062], [2.585, 2.204, 22.229], [4.444, 3.746, 17.078], [9.586, 2.206, 22.23], [2.956, 2.486, 17.664], [9.59, 0.847, 18.451], [0.832, 8.604, 22.656], [0.836, 4.791, 21.136], [9.578, 6.303, 18.533], [2.443, -0.059, 16.524], [2.588, 0.957, 20.641], [0.749, 3.261, 13.049], [2.784, 6.331, 18.51], [4.332, 3.351, 22.657], [6.412, 6.832, 18.006], [6.038, 0.8, 18.518], [9.589, 3.676, 20.843], [7.829, 0.914, 22.599], [1.008, 4.991, 19.097], [0.842, 6.163, 22.605], [0.835, 10.043, 21.128], [6.391, 8.021, 16.404], [2.59, 6.206, 20.649], [2.584, 8.931, 20.847], [9.586, 6.202, 20.652], [7.838, 6.162, 22.607], [7.779, 4.946, 18.914], [7.927, 4.155, 16.838], [6.084, 0.953, 20.643], [4.337, 8.6, 22.655], [6.087, 7.454, 22.234], [0.41, 2.97, 15.655], [4.384, 7.46, 18.171], [9.586, 7.459, 22.231], [4.282, 4.861, 19.013], [4.259, -0.056, 19.004], [6.084, 2.205, 22.227], [7.838, 4.792, 21.134], [4.336, 6.16, 22.611], [5.783, 2.682, 18.216], [6.022, 5.072, 16.902], [2.676, 2.453, 14.754], [10.066, 9.599, 9.232], [3.751, 6.679, 13.556], [2.339, 10.159, 11.123], [6.084, 4.194, 19.114], [0.809, 8.887, 16.514], [5.501, 0.211, 16.695], [4.706, 8.869, 16.768], [9.254, 5.981, 9.767], [5.008, 0.738, 12.411], [9.831, 4.608, 17.33], [9.091, 4.149, 12.874], [7.817, -0.024, 18.981], [9.318, 8.748, 15.001]]}, "notes_on_the_results": {"known_limit": "Where our DFT code holds a lanthanide's 4f shell in the core, it uses pslibrary's PAW files with an added f projector. That projector was set by agreement with VASP, so a repeat in VASP isn't wholly independent. "}, "run_times": ["melt and quench of 2 cells with the learned potential PET-MAD, 64 runs (158 atoms): 2,567 to 4,824 s each on 4 vCPUs (AMD EPYC, Intel Xeon).", "r²SCAN relaxation in our DFT code, 128 runs (158 atoms): 110 to 700 s each on 16 vCPUs (AMD EPYC, Intel Xeon).", "HSE06 single point in our DFT code, 4 runs (158 atoms): 462 to 659 s each on 16 vCPUs (AMD EPYC)."]}